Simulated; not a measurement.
{"material": "P4/mmm TiAl(101) on Fm-3m Al(111)", "family": "joints between two conductors", "design": {"substrate": "Al", "film": "TiAl", "fit": 1}, "method": "One abrupt interface between two stoichiometric slabs in vacuum, at 0 K, with the film strained to the substrate. Indices are on the axes of each space group's standard setting. Each crystal was relaxed beforehand in r²SCAN+rVV10 in VASP. The learned potential PET-MAD ranked its faces and endings, and with D3 chose the arrangement, and but for magnetic metals and some other magnets set the film's thinning and inner displacements and each slab's far face, which DFT holds as they are. r²SCAN+rVV10 in our DFT code (PAW, 480 eV, dipole correction) relaxed up to 6 Å on each side of the interface, and the same atoms of each slab alone, for up to three pairs of endings. The values are those of the pair with the highest work of separation less the cost of its two cuts, which is the potential's less what the bare slabs gain in DFT.", "check_against_measurements": {"summary": "The works were compared with published values for 30 pairs. The 6 pairs of solid elements, whose values rest on estimated surface energies, were 0.27 J/m² off (root mean square), but the 24 of a metal on a carbide, nitride or boride, mostly measured as liquid drops and then raised by 28% (the median by which the solid metals' calculated surface energies exceed their liquids' measured surface tensions), were 1.3 J/m² too high on average, and their differences hardly beat predicting none (1.15 against 1.26 J/m²). The work functions of 41 faces, nearly all of elements, were 0.31 eV off, and 0.11 eV too low on average. Works between other compounds, and the distance, are unchecked. About a fifth of the library was added after this comparison: most of its magnets, ordered alloys and semimetals, every crystal of over 24 atoms, and those with Pr, Nd or a noble gas.", "properties": {"work of separation": {"bar": "missed, with an error in a change of 1.18 J/m², against a bar of 0.45 and 1.44 for predicting no change", "least_change_taken_as_resolved": "1.45 J/m²"}, "contact potential": {"bar": "missed, with an error in a change of 0.41 eV, against a bar of 0.30 and 0.82 for predicting no change", "least_change_taken_as_resolved": "0.45 eV"}}}, "warnings": ["Nothing tests how far the two crystals would react in time, or whether this interface could be grown. Other faces, endings or oxygen contents can give very different values."], "substrate": {"formula": "Al", "space_group": "Fm-3m", "lattice_lengths_A": [3.978, 3.978, 3.978], "face": "(111)", "cells_in_the_ending": 1, "outer_planes_before_relaxing": "Al, Al at 2.3 Å", "bare_work_function_eV": 4.11}, "film": {"formula": "TiAl", "space_group": "P4/mmm", "lattice_lengths_A": [2.806, 2.806, 4.061], "face": "(101)", "cells_in_the_ending": 1, "outer_planes_before_relaxing": "TiAl, TiAl at 2.3 Å", "on_the_relaxed_bare_face": "each element's outermost atom lies at a depth of 0.0 Å for Al and 0.1 Å for Ti", "note": "The lattice lengths are the unstrained crystal's, and the bare levels the strained film's.", "bare_work_function_eV": 4.42}, "fit": "2 cells of TiAl(101) on 4 of Al(111), with [1-1-1] along [10-1], in 27.4 Å² and 44 atoms; the film is strained by +0.2% and −1.3% in the plane and +0.3% along its normal", "values": {"work_of_separation_J_per_m2": 3.22, "shortest_distance_across_A": 2.77, "contact_potential_eV": 0.31}, "standard_errors": {}, "definitions": {"work_of_separation_J_per_m2": "The energy to part the interface into two relaxed slabs, with the film still strained.", "shortest_distance_across_A": "The shortest distance between an atom of the substrate and one of the film.", "contact_potential_eV": "The film's work function less the substrate's, on the bare faces that join."}, "search": ["the learned potential PET-MAD, with D3's dispersion, relaxed 32 placings, and has a work of separation of 3.52 J/m² for this one", "TiAl ends, before relaxing and in one cell of its face, in TiAl, TiAl at 2.3 Å", "TiAl's (101) is (111) on the fcc-like axes that are often used for it"], "other_endings": [], "bonding": "shortest distance across 2.77 Å (Ti–Al, the film's atom first); contacts within 1.17 times their covalent radii and 0.7 Å of both atoms' shortest: Ti–Al 21.9 per nm² at 2.77–2.81 Å, Al–Al 21.9 per nm² at 2.80–2.83 Å", "structure": {"cell_A": [[5.625, 0.0, 0.0], [-2.813, 4.872, 0.0], [0.0, 0.0, 38.4]], "symbols": "Al Al Al Al Al Al Al Al Al Al Al Al Al Al Al Al Al Al Al Al Al Al Al Al Ti Al Ti Al Ti Al Ti Al Ti Al Ti Al Ti Al Ti Al Ti Al Ti Al", "substrate_atoms": 24, "positions_from_the_learned_potential_A": [[1.4, 0.8, 7.67], [0.0, 1.62, 9.99], [0.0, 0.0, 12.29], [1.41, 0.81, 14.59], [0.0, 1.63, 16.87], [2.78, 4.87, 19.15], [-0.0, 3.24, 7.67], [-1.4, 4.06, 9.99], [-1.41, 2.44, 12.29], [-0.0, 3.25, 14.59], [-1.4, 4.06, 16.87], [4.19, 2.43, 19.15], [4.22, 0.8, 7.67], [2.81, 1.62, 9.99], [2.81, 0.0, 12.29], [4.22, 0.81, 14.59], [2.81, 1.62, 16.86], [2.81, 0.0, 19.16], [2.81, 3.24, 7.67], [1.41, 4.06, 9.99], [1.41, 2.44, 12.29], [2.81, 3.25, 14.59], [1.4, 4.06, 16.86], [1.4, 2.44, 19.16], [-1.6, 3.96, 30.59], [2.61, 1.52, 30.73], [4.06, 0.73, 28.31], [1.25, 0.74, 28.34], [-0.13, 4.81, 26.02], [2.69, 4.81, 26.02], [-1.49, 4.02, 23.72], [2.73, 1.59, 23.72], [4.17, 0.79, 21.41], [1.36, 0.8, 21.43], [-0.19, 1.53, 30.59], [1.2, 3.95, 30.73], [2.66, 3.17, 28.31], [-0.16, 3.17, 28.34], [1.28, 2.38, 26.02], [4.09, 2.38, 26.02], [-0.08, 1.59, 23.72], [1.32, 4.02, 23.72], [2.76, 3.23, 21.41], [-0.05, 3.23, 21.43]], "relaxed_positions_A": [[1.4, 0.8, 7.67], [0.0, 1.62, 9.99], [0.0, 0.0, 12.29], [1.41, 0.81, 14.59], [-0.0, 1.62, 16.89], [2.77, 4.87, 19.21], [-0.0, 3.24, 7.67], [-1.4, 4.06, 9.99], [-1.41, 2.44, 12.29], [0.0, 3.25, 14.59], [-1.41, 4.06, 16.89], [4.18, 2.43, 19.21], [4.22, 0.8, 7.67], [2.81, 1.62, 9.99], [2.81, 0.0, 12.29], [4.22, 0.81, 14.59], [2.8, 1.62, 16.89], [2.81, 0.01, 19.2], [2.81, 3.24, 7.67], [1.41, 4.06, 9.99], [1.41, 2.44, 12.29], [2.81, 3.25, 14.59], [1.4, 4.06, 16.89], [1.4, 2.44, 19.2], [-1.59, 3.98, 30.68], [2.62, 1.54, 30.81], [4.07, 0.75, 28.39], [1.26, 0.75, 28.42], [-0.12, 4.83, 26.1], [2.7, 4.83, 26.1], [-1.47, 4.05, 23.79], [2.74, 1.61, 23.79], [4.16, 0.8, 21.49], [1.36, 0.81, 21.49], [-0.18, 1.54, 30.68], [1.21, 3.97, 30.81], [2.67, 3.19, 28.39], [-0.15, 3.19, 28.42], [1.29, 2.39, 26.1], [4.1, 2.39, 26.1], [-0.06, 1.62, 23.79], [1.33, 4.04, 23.79], [2.75, 3.24, 21.49], [-0.05, 3.24, 21.49]], "largest_force_eV_per_A": 0.013}, "run_times": ["structure search with the learned potential PET-MAD and D3 (44 atoms): 63 s on 16 vCPUs (AMD EPYC).", "r²SCAN+rVV10 relaxation of a slab in our DFT code, 3 runs (20 to 44 atoms): 14 to 103 s each on 16 vCPUs (AMD EPYC, Intel Xeon).", "r²SCAN+rVV10 single point of a slab in our DFT code, 3 runs (20 to 44 atoms): 24 to 44 s each on 16 vCPUs (AMD EPYC, Intel Xeon)."]}